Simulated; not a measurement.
{"formula": "AcRhSiN", "space_group": "P4/nmm", "property": "plasma frequency and Fermi velocity", "method": {"name": "r²SCAN", "program": "The DFT code and BoltzTraP2 26.3.1", "known_error": "In our tests on 28 metals, its plasma frequencies missed the measured ones by 13% in the median and were mostly too high, most of all in the magnets Fe and FeSn, at 1.7 and 2.6 times the measured."}, "notes": ["BoltzTraP2 interpolated the bands from 147 irreducible k-points. The sums over the Fermi surface are at 300 K, without spin–orbit coupling. The plasma frequency is Drude's, unscreened. All electrons are taken to have one mean free path λ, which isn't calculated. Correlations that make electrons heavier are left out."], "values": {"plasma_frequency_eV": 3.87, "rms_fermi_velocity_1e5_m_per_s": 5.93, "resistivity_times_mean_free_path_1e-16_ohm_m2": 20.2, "lowest_plasma_frequency_eV": 3.71, "highest_plasma_frequency_eV": 4.16, "resistivity_times_mean_free_path_along_best_axis_1e-16_ohm_m2": 18.2, "resistivity_times_mean_free_path_along_worst_axis_1e-16_ohm_m2": 21.4}, "structure": {"origin_choice": 2, "cell": {"a": 4.064, "c": 8.417}, "sites": [["Ac", "2c", 0.25, 0.25, 0.3353], ["Rh", "2a", 0.75, 0.25, 0], ["Si", "2c", 0.25, 0.25, 0.8531], ["N", "2c", 0.25, 0.25, 0.6433]], "relaxed_in": "r²SCAN", "starting_structure": "a calculated one from the Alexandria database"}, "ground_state": {"method": "r²SCAN", "program": "dft", "energy_above_hull_meV_per_atom": 0, "magnetic_order": "none"}, "notes_on_the_results": {"notes": ["The plasma frequency is 3.71 eV in the ab plane and 4.16 along c, with a root mean square of 3.87. On their own k-mesh, these sums have 0.28 states per eV and atom at the Fermi level.", "The resistivity times λ is 21.4 × 10⁻¹⁶ Ω m² in the ab plane and 18.2 along c, with a harmonic mean of 20.2."]}, "run_times": {"this_property": ["r²SCAN single point with band energies, 2 runs (8 atoms, 294 k-points): 16 s (bands at 65 k-points) and 21 s (bands at 147 k-points) on 4 vCPUs (Intel Xeon).", "r²SCAN single point with band energies (8 atoms, 294 k-points, bands at 320 k-points): 12 s on 16 vCPUs (Intel Xeon).", "BoltzTraP2, band interpolation and Boltzmann transport, 2 runs (8 atoms, 5 bands): 4 s (147 irreducible k-points) and 5 s (65 irreducible k-points) on 4 vCPUs (AMD EPYC).", "Together these used 6.3 vCPU-minutes."]}}